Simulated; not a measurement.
{"formula": "HfCo", "space_group": "Pm-3m", "property": "pair of antisites", "of": {"defect": "Co and Hf on each other's sites", "charge": 0}, "method": {"name": "r²SCAN supercell, relaxed in a fixed cell", "program": "dft", "known_error": "It wasn't checked against measurement; in our tests larger cells changed it by up to 0.52 eV, and may change it by more where the two atoms aren't neighbours or leave their sites."}, "notes": ["Two nearby atoms of unlike elements, from among Co and Hf, were exchanged in a ferromagnetic supercell of 54 atoms that repeats every 9.5 Å, and all atoms were relaxed in the fixed cell.", "The values leave out spin–orbit coupling.", "The remaining notes are on the crystal's structure and ground state.", "r²SCAN can give a metal moments that are too large, or that the real one lacks, and can choose the wrong order."], "structure": {"cell": {"a": 3.169}, "sites": [["Hf", "1a", 0, 0, 0], ["Co", "1b", 0.5, 0.5, 0.5]], "relaxed_in": "r²SCAN", "starting_structure": "a measured one from the Crystallography Open Database"}, "values": {"energy_to_exchange_two_nearby_atoms_eV": 3.63}, "ground_state": {"method": "r²SCAN", "program": "dft", "energy_above_hull_meV_per_atom": 0, "magnetic_order": "ferromagnetic"}, "notes_on_the_results": {"notes": ["The pair is Co–Hf (2.74 Å), whose exchange takes 3.63 eV.", "The mean distance to the atoms that were nearest to each site goes from 2.74 to 2.93 Å with Hf on Co's site (1 Co and 7 Hf, which end at 2.56 to 3.37 Å) and from 2.74 to 2.72 Å with Co on Hf's site (1 Hf and 7 Co, which end at 2.40 to 2.95 Å). Those atoms are each site's nearest before the swap, and needn't be so afterwards. The distances that shorten by 0.4 Å or more, to under 3.6 Å, are 3 Co–Hf from 3.17 to 2.76 Å. One Hf atom moves by 0.7 Å.", "The exchanged atoms' moments: Co +1.6 μB, against +1.4 on its own site. Each is counted in a sphere whose size follows the atom's shortest bond, so part of a change can come from that. It changes the crystal's net moment by +0.66 μB.", "A learned potential (PET-OMat) gave DFT its first guess, and found no other low minimum by pushing the atoms around this pair, leaving aside any in which it goes back."]}, "run_times": {"this_property": ["The learned potential PET-OMat, relaxations of a supercell with an antisite pair (54 atoms, 1 defect position): 22 s on 16 vCPUs (AMD EPYC).", "r²SCAN relaxation in a fixed cell, 2 runs (54 atoms, 3×3×3 k-mesh, spin-polarised): 2.0 min (4 steps) and 2.7 min (6 steps) on 16 vCPUs (AMD EPYC).", "r²SCAN single point, 2 runs (54 atoms, spin-polarised): 2.1 min (3×3×3 k-mesh) and 5.1 min (256 k-points) on 16 vCPUs.", "r²SCAN single point, 2 runs (2 atoms, spin-polarised): 5 s (9×9×9 k-mesh) and 11 s (6,912 k-points) on 4 vCPUs (AMD EPYC).", "Together these used 3.3 vCPU-hours.", "Its runs, timed or not, include those on the perfect crystal."]}}